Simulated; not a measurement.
{"property": "formation energy and charge levels of a defect in a 2D semiconductor or insulator", "host": "monolayer h-BN (honeycomb)", "formula": "BN", "defect": "Bi on a site of B beside O on a site of N", "symbol": "Bi_B–O_N", "series": ["Atoms on a site of B, beside O on a site of N, in monolayer h-BN, with what is put in changing", "Monolayers with Bi on the site of a cation beside O on the site of an anion, with the host changing"], "method": "Plane-wave PAW DFT in our DFT code, on a free-standing monolayer that repeats only in its plane, with no symmetry and no vibrations. r²SCAN+rVV10 made 67 rough relaxations in a cell of 50 sites at one k-point, from different sites, remade bonds, random moves and net spins, and from the lowest neutral shapes among 120 relaxations in a learned potential. The search had no starts from the learned potential PET-MAD. In 3,051 other cases its starts gave a neutral form over 0.1 eV (4% of a typical gap) below the other first starts' in 1.0%, and such a form of another defect in 2.4%. That test covered only neutral states. r²SCAN+rVV10 relaxed the lowest few at each charge in the main cell of 162 sites at Γ, and HSE06, which has no dispersion here, relaxed the lowest few of those, and each charge's shape at the next. r²SCAN+rVV10 also tried HSE06's lowest. rev-vdW-DF2 relaxed only r²SCAN+rVV10's lowest, or failing that HSE06's. Each of these three functionals has its own lattice, which is held. Forces were brought under 0.025 eV/Å. The charges from −2 to +2 were tried. The screened hybrid is a single point on HSE06's structure. It is r²SCAN with a share of exact exchange that follows the sheet's calculated screening, from 18% at short range to 100% at long range. Spin–orbit coupling is only in the values that name it, which are single points with any moment along the normal. Each listed charge's lowest state in the main cell was tested by our DFT code's search for lower electronic states. A charged cell is corrected to a lone defect by our own form of the dielectric-slab correction (after Komsa and others, Phys. Rev. X 4, 031044), with r²SCAN+rVV10's static polarisabilities and the far atoms' potentials. The large cell has 288 sites.", "lab_check_and_known_error": "This kind missed its lab check for levels, sites and ionisation energies, and passed it for the type of doping. The levels were measured by tunnelling in Mo and W dichalcogenides on substrates, while these sheets are free, and are themselves uncertain by 0.1 to 0.35 eV. With spin–orbit shifts added, HSE06's one-electron levels missed 21 measured depths by 0.30 eV on average (14% of the gap, against a mark of 10%), mostly by being shallower, and ordered 87% of clearly different pairs rightly. Its charge transition levels missed 12 by 0.29 eV (15%), the screened hybrid's by 0.27 (14%), and both ordered only 55% rightly. HSE06 had the measured type of doping in 24 of 26 cases, and the site, shape or spin in 10 of 14, some of them measured on thicker crystals, and two hosts' ionisation energies missed by 3% on average. Before doubtful measurements were set aside those were 25 of 29, 10 of 15 and, for three hosts, 6%. No formation energy was checked against a measurement. In r²SCAN+rVV10, and mostly in Mo and W dichalcogenides, a cell about twice as large moved formation energies and levels by 0.02 eV on average (under 1% of the mean energy or gap), though a shallow carrier's can move by 0.2. In that functional VASP repeated 49 formation energies to 0.02 eV on average (0.7% of their mean size), and 99 levels to under 0.01 eV (0.3% of the gap). In 59 cases from across this kind, a search with three times the starts found an HSE06 state that was over 0.1 eV lower (4% of a typical gap) at 10 of 195 charges, by up to 0.85 eV, though at none in a Mo or W dichalcogenide.", "definitions": "A defect counts as named while its guests stay near their sites and no other atom leaves its own by most of a bond. Other defects of the same atoms, such as swaps, weren't searched in full. Charge transition levels are thermodynamic, between the lowest shapes and spins found at each charge, and include the weakly screened energy of charging a sheet in vacuum. Of the band gaps, only the screened hybrid's and G₀W₀'s have that energy too, so a level just beyond another method's edge (a negative depth) can be inside a free sheet's gap. The screened hybrid's depths can be a few tenths of an eV too large, as its gap is mostly wider than G₀W₀'s and lacks spin–orbit coupling. A substrate or a dielectric would narrow the gap, and make donors and acceptors shallower. A carrier spreads over the cell if its mean weight on the outer half of the atoms is over 60% of that on all. A charge that is only such a carrier isn't counted, and a method that doesn't hold a charge has no value for its levels. A defect that is positive at mid-gap acts as a donor, and one that is negative as an acceptor, while a neutral one may still be a deep trap. There two charges are given where a level lies within 0.1 eV, and a neutral defect's spread carrier counts as given up. The screening length is 2π times the in-plane polarisability. One-electron levels are Kohn–Sham eigenvalues above that method's valence band, aligned by the far atoms with no charge correction. They're among the ten bands on either side of the last filled one, less those that spread over the cell. Without spin or spin–orbit coupling each holds two electrons. HSE06's solid reservoirs have r²SCAN+rVV10's cells, which are scaled to its own minimum unless they hold layers, chains or molecules. In a limit that is rich in one of the host's elements, the monolayer sets the other's, and no further compound is considered. A method in which the monolayer is unstable against its elements has no such limits. Heights count from the bent sheet, and nearest atoms are in Å from the defect's middle, with z along the normal. Moments are Hirshfeld's. A small v is a vacancy.", "notes": ["The bottom of this sheet's conduction band is a weakly bound state near the vacuum level, so depths from it are less sure.", "Bi_B–O_N(+1) bends or strains the whole cell, so its energy depends on the cell's size.", "Bi_B–O_N(-1) bends or strains the whole cell, so its energy depends on the cell's size.", "At the charge +2, r²SCAN+rVV10 didn't hold a further hole at the defect.", "In r²SCAN+rVV10 the level to the charge -2 lies well inside the conduction band, and isn't listed."], "host_values": {"lattice_constants_Å": {"HSE06": [2.495], "r²SCAN+rVV10": [2.499], "rev-vdW-DF2": [2.509]}, "bonds_in_HSE06_Å": {"B–N": [1.44]}, "band_gap_eV": {"HSE06": 5.67, "screened hybrid": 7.72, "r²SCAN+rVV10": 5.21, "rev-vdW-DF2": 4.36, "r²SCAN+rVV10 with spin–orbit coupling": 5.21, "G₀W₀ from r²SCAN, on HSE06's structure": 7.34}, "valence_band_from_the_vacuum_eV": {"HSE06": -6.57, "screened hybrid": -7.85, "r²SCAN+rVV10": -6.04, "rev-vdW-DF2": -5.97, "r²SCAN+rVV10 with spin–orbit coupling": -6.04}, "static_screening_length_in_r²SCAN+rVV10_Å": 8.6, "formation_energy_eV_per_formula_unit": {"HSE06": -2.67, "r²SCAN+rVV10": -2.69, "rev-vdW-DF2": -2.55}}, "formation_energy_when_neutral_eV": {"caution": "Some of these results are doubtful; see the notes after them.", "from solid Bi (R-3m), O₂ gas, α-B and N₂ gas": {"HSE06": 3.62, "r²SCAN+rVV10": 3.46, "rev-vdW-DF2": 3.37, "r²SCAN+rVV10 in the large cell": 3.45}, "on the two limits": "They are lower bounds, since a guest's own compounds with the host's elements may form first, which can raise them by several eV.", "B-rich, with Bi from solid Bi (R-3m) and O from O₂ gas": {"HSE06": 0.95, "r²SCAN+rVV10": 0.77, "rev-vdW-DF2": 0.82}, "N-rich, with Bi from solid Bi (R-3m) and O from O₂ gas": {"HSE06": 0.95, "r²SCAN+rVV10": 0.77, "rev-vdW-DF2": 0.82}, "notes_on_the_results": {"caution": ["The defect bends or strains the whole cell, so its energies depend on the cell's size, and a substrate would change them."]}}, "energy_to_part_it_into_its_two_neutral_defects_eV": {"HSE06": 3.47, "r²SCAN+rVV10": 3.33, "rev-vdW-DF2": 3.24}, "charge_with_the_Fermi_level_at_mid_gap": {"HSE06": "0", "screened hybrid": "0", "r²SCAN+rVV10": "0", "rev-vdW-DF2": "0"}, "charges_stable_within_the_gap": {"HSE06": [1, 0, -1], "screened hybrid": [1, 0, -1]}, "charge_transition_levels": [{"transition": "(+1/0)", "from_the_vacuum_eV": {"HSE06": -5.15, "screened hybrid": -5.28, "r²SCAN+rVV10": -5.15, "rev-vdW-DF2": -5.26, "r²SCAN+rVV10 with spin–orbit coupling": -5.26, "r²SCAN+rVV10 in the large cell": -5.15}, "above_the_valence_band_eV": {"HSE06": 1.42, "screened hybrid": 2.57, "r²SCAN+rVV10": 0.89, "rev-vdW-DF2": 0.71, "r²SCAN+rVV10 with spin–orbit coupling": 0.78, "r²SCAN+rVV10 in the large cell": 0.89}, "below_the_conduction_band_eV": {"HSE06": 4.25, "screened hybrid": 5.15, "r²SCAN+rVV10": 4.31, "rev-vdW-DF2": 3.65, "r²SCAN+rVV10 with spin–orbit coupling": 4.42, "r²SCAN+rVV10 in the large cell": 4.32}}, {"transition": "(0/-1)", "from_the_vacuum_eV": {"HSE06": -2.05, "screened hybrid": -2.04, "r²SCAN+rVV10": -2.03, "rev-vdW-DF2": -2.37, "r²SCAN+rVV10 with spin–orbit coupling": -2.28, "r²SCAN+rVV10 in the large cell": -2.03}, "above_the_valence_band_eV": {"HSE06": 4.51, "screened hybrid": 5.8, "r²SCAN+rVV10": 4.01, "rev-vdW-DF2": 3.6, "r²SCAN+rVV10 with spin–orbit coupling": 3.76, "r²SCAN+rVV10 in the large cell": 4.01}, "below_the_conduction_band_eV": {"HSE06": 1.15, "screened hybrid": 1.92, "r²SCAN+rVV10": 1.2, "rev-vdW-DF2": 0.76, "r²SCAN+rVV10 with spin–orbit coupling": 1.44, "r²SCAN+rVV10 in the large cell": 1.2}}], "agreement_of_the_methods": "HSE06, r²SCAN+rVV10 and rev-vdW-DF2 agree on the sign of the formation energy from the elements, and span 0.25 eV, or 7% of the largest. HSE06, screened hybrid, r²SCAN+rVV10 and rev-vdW-DF2 agree on its charge at mid-gap. From the vacuum, the 4 functionals' (+1/0) levels span 0.13 eV, or 2% of HSE06's gap. From the vacuum, the 4 functionals' (0/-1) levels span 0.34 eV, or 6% of HSE06's gap.", "states": [{"charge": 1, "method": "HSE06", "net_spin_μB": 0, "structure": "One Bi lies 1.54 Å along the normal and 0.05 Å sideways from a site of B, with 2 N at 2.06 Å and 1 O at 2.21 Å. One O lies 0.22 Å along the normal and 0.18 Å sideways from a site of N, with 2 B at 1.44 Å and 1 Bi at 2.21 Å. The two sites are 1.44 Å apart. The sheet bends by 0.8 Å across the cell. The Bi and the O are 2.21 Å apart.", "Bader_charges_e": ["Bi +1.73", "O -1.57"], "one_electron_levels_in_the_gap_eV": {"HSE06": ["2.74: empty, 63% on Bi, 15% on N, 11% on B, 11% on O", "4.00: empty, 51% on Bi, 28% on N, 18% on B", "5.23: empty, 45% on Bi, 27% on N, 24% on B", "5.39: empty, 71% on B, 24% on N", "5.47: empty, 70% on B, 23% on N, 5% on O"], "r²SCAN+rVV10 with spin–orbit coupling": ["1.83 (×2): empty", "3.39 (×2): empty", "4.64 (×2): empty", "4.71 (×2): empty", "4.90 (×2): empty", "5.08 (×2): empty", "5.15 (×2): empty", "5.19 (×2): empty"]}, "charge_correction_eV": 0.97, "nearest_atoms": ["Bi 0.00 -0.51 -2.29", "O 0.00 1.07 -0.74", "B 1.28 1.67 -0.52", "B -1.28 1.67 -0.51", "N -1.44 -1.38 -1.10", "N 1.44 -1.38 -1.10", "N -1.25 3.06 -0.27", "N 1.25 3.06 -0.27", "N 2.48 0.88 -0.61", "N -2.48 0.88 -0.60", "B -2.56 -0.59 -0.69", "B 2.56 -0.59 -0.69", "B -1.29 -2.77 -0.74", "B 1.29 -2.77 -0.75", "B 0.00 3.79 -0.20", "N 0.00 -3.46 -0.75"]}, {"charge": 0, "method": "HSE06", "net_spin_μB": 1, "structure": "One Bi lies 1.80 Å along the normal and 0.07 Å sideways from a site of B, with 2 N at 2.12 Å. One O lies 0.14 Å along the normal and 0.11 Å sideways from a site of N, with 2 B at 1.38 Å. The two sites are 1.44 Å apart. The sheet bends by 0.7 Å across the cell. The Bi and the O are 2.79 Å apart.", "largest_moments_μB": ["Bi 0.81"], "Bader_charges_e": ["Bi +1.10", "O -1.64"], "one_electron_levels_in_the_gap_eV": {"HSE06": ["0.10: up, filled, 87% on N, 12% on B", "1.65: up, filled, 72% on Bi, 14% on N, 8% on B, 6% on O", "4.82: up, empty, 56% on Bi, 26% on N, 17% on B", "5.60: up, empty, 40% on N, 38% on B, 22% on Bi", "0.11: down, filled, 87% on N, 12% on B", "3.77: down, empty, 71% on Bi, 13% on N, 11% on B, 6% on O", "5.07: down, empty, 55% on Bi, 26% on N, 19% on B"], "r²SCAN+rVV10 with spin–orbit coupling": ["0.15 (×2): filled", "1.39: filled", "2.86: empty", "4.10: empty", "4.47: empty"]}, "nearest_atoms": ["Bi 0.00 -0.56 -2.45", "O 0.00 1.06 -0.18", "B -1.23 1.69 -0.21", "B 1.23 1.69 -0.21", "N 1.43 -1.28 -1.05", "N -1.43 -1.28 -1.06", "N -1.25 3.12 -0.09", "N 1.25 3.12 -0.09", "N 2.46 0.94 -0.36", "N -2.46 0.94 -0.36", "B 2.52 -0.51 -0.56", "B -2.52 -0.51 -0.56", "B 1.29 -2.67 -0.73", "B -1.29 -2.67 -0.73", "B 0.00 3.84 -0.04", "N 0.00 -3.37 -0.74"]}, {"charge": -1, "method": "HSE06", "net_spin_μB": 0, "structure": "One Bi lies 1.96 Å along the normal and 0.06 Å sideways from a site of B, with 2 N at 2.20 Å. One O lies 0.39 Å along the normal and 0.11 Å sideways from a site of N, with 2 B at 1.38 Å. The two sites are 1.44 Å apart. The sheet bends by 0.7 Å across the cell. The Bi and the O are 3.13 Å apart.", "Bader_charges_e": ["Bi +0.44", "O -1.65"], "one_electron_levels_in_the_gap_eV": {"HSE06": ["0.15: filled, 84% on N, 13% on B", "0.70: filled, 82% on N, 13% on B", "1.16: filled, 81% on N, 17% on B", "3.96: filled, 74% on Bi, 12% on N, 10% on B"], "r²SCAN+rVV10 with spin–orbit coupling": ["0.14 (×2): filled", "0.18 (×2): filled", "0.81 (×2): filled", "1.31 (×2): filled", "3.53 (×2): filled"]}, "charge_correction_eV": 0.97, "nearest_atoms": ["Bi 0.00 -0.55 -2.54", "O 0.00 1.05 0.15", "B -1.21 1.66 -0.07", "B 1.21 1.66 -0.07", "N 1.42 -1.26 -1.00", "N -1.42 -1.26 -1.00", "N -1.25 3.11 -0.06", "N 1.24 3.11 -0.06", "N 2.45 0.93 -0.22", "N -2.45 0.93 -0.23", "B 2.49 -0.52 -0.48", "B -2.49 -0.52 -0.48", "B 1.28 -2.64 -0.72", "B -1.29 -2.64 -0.72", "B 0.00 3.83 -0.04", "N 0.00 -3.37 -0.71"]}], "run_times": ["r²SCAN+rVV10 single point in our DFT code (50 atoms): 9 s on 4 vCPUs (AMD EPYC).", "r²SCAN+rVV10 rough relaxations of the search, up to eight in turn, in our DFT code, 16 runs (50 atoms): 42 to 7,393 s each on 4 vCPUs (AMD EPYC 9755).", "relaxations with a learned potential, and not DFT (50 atoms): 7 s on one shared H100.", "r²SCAN+rVV10 single point in our DFT code, 5 runs (162 atoms): 28 to 134 s each on 16 vCPUs (AMD EPYC, AMD EPYC 9755, Intel Xeon 6975P-C).", "r²SCAN+rVV10 relaxation in our DFT code, 5 runs (162 atoms): 208 to 2,978 s each on 16 vCPUs (AMD EPYC 9755).", "HSE06 single point in our DFT code (162 atoms): 16 s on one H200.", "HSE06 relaxation in our DFT code, 7 runs (162 atoms): 14 to 50 s each on one H100.", "HSE06 search for a lower electronic state in our DFT code, 3 runs (162 atoms): 34 to 39 s each on one H100.", "r²SCAN+rVV10 search for a lower electronic state in our DFT code, 3 runs (162 atoms): 247 to 359 s each on 16 vCPUs (AMD EPYC 9755).", "screened hybrid single point in our DFT code (162 atoms): 33 s on one H200.", "screened hybrid single point with a search for a lower electronic state in our DFT code, 3 runs (162 atoms): 38 to 93 s each on one H100.", "rev-vdW-DF2 single point in our DFT code (162 atoms): 27 s on 16 vCPUs (AMD EPYC).", "rev-vdW-DF2 relaxation with a search for a lower electronic state in our DFT code, 3 runs (162 atoms): 168 to 342 s each on 16 vCPUs (AMD EPYC 9755, Intel Xeon 6975P-C).", "r²SCAN+rVV10 spin–orbit single point in our DFT code (162 atoms): 14 s on one H200.", "r²SCAN+rVV10 spin–orbit single point with a search for a lower electronic state in our DFT code, 3 runs (162 atoms): 11 to 34 s each on one H100.", "r²SCAN+rVV10 single point in our DFT code (288 atoms): 11 s on one H200.", "r²SCAN+rVV10 relaxation in our DFT code, 3 runs (288 atoms): 25 to 34 s each on one H100."]}